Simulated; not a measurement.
{"formula": "SrLa6In5", "space_group": "Immm", "property": "relaxed structure and formation energy", "method": {"name": "r²SCAN", "program": "dft", "known_error": "On alloys and other crystals with few anions or none in our tests, it missed measured formation enthalpies by 0.05 eV per atom and volumes by 1.5% on average. Its competing phases and elements may have used any of our builds. Put on one zero, their energies agreed within 0.13 meV per atom in nine of ten, but about one magnetic run in fifty ended in another state."}, "notes": ["The hull is built from a list of measured and predicted phases of these elements, in the same method. Most of those were relaxed by a learned potential and then loosely by DFT, which in a few left the potential's cell as it was.", "The states at the Fermi level are averaged over about 0.1 eV.", "A label such as La1 counts that element's sites, in the structure's order.", "The formation energy is relative to fcc Sr (ferromagnetic in r²SCAN, unlike the real metal; the moments lower that metal by about 8 meV per Sr atom), double hcp La and tetragonal In.", "Our list of phases has no other structure of this formula, so none was compared."], "caution": "Some of these results are doubtful; see the notes after them.", "values": {"formation_energy_eV_per_atom": -0.51, "energy_above_hull_meV_per_atom": 72, "cohesive_energy_eV_per_atom": 3.63, "band_gap_eV": 0.0, "states_at_fermi_level_per_eV_per_atom": 0.85, "unenhanced_sommerfeld_coefficient_mJ_per_K2_per_mol_of_atoms": 2.0, "density_g_per_cm3": 6.39, "volume_Å3_per_atom": 32.36, "magnetic_order": "ferromagnetic", "kind_of_order_is_decided_in_this_method": false, "net_moment_μB_per_formula_unit": 0.92, "dimensions_of_bonding": 3, "is_polar": false, "nearest_neighbours_Å": {"La–La": 3.17, "La–In": 3.31, "Sr–La": 3.64}, "neighbours": {"Sr": "8 La (4 at 3.64 and 4 at 3.73 Å) and 6 In (2 at 3.74 and 4 at 3.89 Å)", "La1": "1 La at 3.17 Å, 6 In (2 at 3.33, 2 at 3.35 and 2 at 3.39 Å) and 2 Sr at 3.64 Å", "La2": "7 In at 3.31 to 3.66 Å, 4 La (1 at 3.59, 2 at 3.85 and 1 at 3.88 Å) and 1 Sr at 3.73 Å", "In1": "8 La (4 at 3.33 and 4 at 3.66 Å) and 2 Sr at 3.74 Å", "In2": "8 La (2 at 3.31, 2 at 3.39 and 4 at 3.44 Å)", "In3": "8 La (2 at 3.35, 4 at 3.57 and 2 at 3.60 Å), 2 In at 3.76 Å and 2 Sr at 3.89 Å"}, "lowest_mixture_of_other_formulas": [{"formula": "LaIn", "space_group": "I4/mmm", "share_of_atoms": 0.417, "formation_energy_eV_per_atom": -0.66, "structure_is_from": "our own calculations"}, {"formula": "La5In3", "space_group": "I4/mcm", "share_of_atoms": 0.333, "formation_energy_eV_per_atom": -0.547, "structure_is_by_analogy": true}, {"formula": "SrLaIn", "space_group": "Pnma", "share_of_atoms": 0.25, "formation_energy_eV_per_atom": -0.5, "structure_is_from": "OQMD"}], "energy_above_that_mixture_meV_per_atom": 72}, "structure": {"cell": {"a": 5.86, "b": 7.475, "c": 17.729}, "sites": [["Sr", "2a", 0, 0, 0], ["La", "4h", 0, 0.2119, 0.5], ["La", "8l", 0, 0.2596, 0.1798], ["In", "2d", 0.5, 0, 0.5], ["In", "4i", 0, 0, 0.3312], ["In", "4j", 0.5, 0, 0.1445]], "relaxed_in": "r²SCAN", "before_relaxation": {"source": "a calculated one from the Alexandria database", "space_group": "Immm", "cell": {"a": 5.711, "b": 7.845, "c": 17.308}, "sites": [["Sr", "2a", 0, 0, 0], ["La", "4h", 0, 0.2232, 0.5], ["La", "8l", 0, 0.2586, 0.1779], ["In", "2d", 0.5, 0, 0.5], ["In", "4i", 0, 0, 0.3324], ["In", "4j", 0.5, 0, 0.1487]]}}, "notes_on_the_results": {"notes": ["DFT reaches this structure both by itself and after a learned potential has taken the relaxation's first steps. No distortion of lower symmetry was looked for, except any that an order of spins or orbitals brings, so the crystal may be unstable against one.", "The magnetic order is undecided, since the lowest states are too close to rank with confidence. DFT often gives a metal weak moments that the real one lacks, so this one's may not be real."]}, "run_times": {"relaxation_and_ground_state": ["The learned potential PET-MAD, first guess at the structure, which DFT may not use (12 atoms): 17 s on 4 vCPUs (Intel Xeon).", "r²SCAN single point, 7 runs (12 atoms): from 16 s (80 k-points, light settings) to 2.4 min (80 k-points, spin-polarised, light settings) on 4 vCPUs (AMD EPYC), summing to 5.5 min.", "r²SCAN single point, 6 runs: from 13 s (12 atoms, 240 k-points) to 39 s (12 atoms, 240 k-points, spin-polarised) on 16 vCPUs (AMD EPYC), summing to 2.2 min.", "r²SCAN relaxation, 3 runs (12 atoms, 7 steps): from 15 s (48 k-points) to 56 s (120 k-points, spin-polarised) on 16 vCPUs (AMD EPYC), summing to 96 s.", "r²SCAN single point with band energies (12 atoms, 240 k-points, bands at 117 k-points, spin-polarised): 58 s on 16 vCPUs (AMD EPYC).", "Together these used 99 vCPU-minutes."]}}